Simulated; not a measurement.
{"formula": "RbSm3F10", "space_group": "Fm-3m", "property": "refractive index and optical absorption", "method": {"name": "r²SCAN by independent particles, moved to HSE06's gap, without excitons, local fields, phonons or spin–orbit coupling", "program": "our DFT code"}, "notes": ["The 4f electrons of Sm are held in the core, so every transition from or to them is missing, and the real crystal can absorb light below these onsets.", "The onsets rest on HSE06's gap, which is too narrow in such halides, and leave out excitons, which lower a real edge and so take back part of that error. In our tests on five, that gap lay from 1.5 eV under the measured edge of absorption to 0.3 above it.", "The remaining notes are on the crystal's structure and ground state.", "Sm is calculated as trivalent, with its 4f electrons held in the core, so their moment and levels are left out. Its PAW file is pslibrary's, regenerated with an added f projector that was set by agreement with VASP.", "Sm's empty 4f level may really lie below the conduction band, and narrow the gap.", "The gap in r²SCAN is usually too narrow, unless a real 4f level lies inside it."], "structure": {"cell": {"a": 11.871}, "sites": [["Rb", "8c", 0.25, 0.25, 0.25], ["Sm", "24e", 0.2604, 0, 0], ["F", "32f", 0.3892, 0.3892, 0.3892], ["F", "48h", 0, 0.1659, 0.1659]], "relaxed_in": "r²SCAN", "starting_structure": "a measured one from the Crystallography Open Database"}, "values": {"refractive_index_at_long_wavelengths": 1.52, "electronic_permittivity": 2.33, "refractive_index_at_589_nm": 1.53, "abbe_number": 99, "onset_of_direct_absorption_at_1_per_μm_eV": 9.26, "onset_above_band_gap_eV": 0.26, "onset_of_direct_absorption_at_10_per_μm_eV": 9.51, "direct_absorption_at_589_nm_per_μm": 0, "efficiency_of_an_ideal_solar_cell_0.5_μm_thick_by_direct_absorption_percent": 0.0}, "ground_state": {"method": "r²SCAN", "program": "our DFT code", "energy_above_hull_meV_per_atom": 0, "magnetic_order_without_4f_moments": "none"}, "notes_on_the_results": {"notes": ["Every transition is moved up by 1.50 eV, which makes the least direct gap 9.00 eV, as in HSE06. That is also its band gap.", "The transition across r²SCAN's least direct gap, at Γ, is forbidden or nearly so: its Kane energy 2|p|²/m is under 0.01 eV. The first transition at that point whose mean Kane energy is 1 eV or more lies 0.25 eV higher.", "Up to 16 eV, the mean ε₂, smoothed, has peaks of 0.32 at 9.5 eV, 3.7 at 12.0 eV and 4.4 at 13.4 eV."], "on_the_method": {"known_error": "We have no test with 4f electrons held in the core, and in our tests on 54 other crystals with direct gaps over 1.2 eV, it missed the refractive index measured below the gap by 3% on average."}}, "run_times": {"this_property": ["Our DFT code, HSE06 single point with band energies (28 atoms, 16 k-points, bands at 2 k-points): 67 s on 16 vCPUs (AMD EPYC).", "Our DFT code, r²SCAN single point with independent-particle optics, 2 runs (28 atoms, 4×4×4 k-mesh): 26 s (1 k-point for the optics, 101 empty bands) and 4.4 min (137 empty bands) on 4 vCPUs (AMD EPYC).", "Together these used 37 vCPU-minutes."]}}